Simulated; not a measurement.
{"formula": "LaRh6As4", "space_group": "P-6m2", "property": "plasma frequency and Fermi velocity", "method": {"name": "r²SCAN", "program": "The DFT code and BoltzTraP2 26.3.1", "known_error": "In our tests on 28 metals, its plasma frequencies missed the measured ones by 13% in the median and were mostly too high, most of all in the magnets Fe and FeSn, at 1.7 and 2.6 times the measured."}, "notes": ["BoltzTraP2 interpolated the bands from 629 irreducible k-points. The sums over the Fermi surface are at 300 K, without spin–orbit coupling. The plasma frequency is Drude's, unscreened. All electrons are taken to have one mean free path λ, which isn't calculated. Correlations that make electrons heavier are left out."], "values": {"plasma_frequency_eV": 2.73, "rms_fermi_velocity_1e5_m_per_s": 2.9, "resistivity_times_mean_free_path_1e-16_ohm_m2": 21.0, "lowest_plasma_frequency_eV": 2.59, "highest_plasma_frequency_eV": 2.98, "resistivity_times_mean_free_path_along_best_axis_1e-16_ohm_m2": 18.4, "resistivity_times_mean_free_path_along_worst_axis_1e-16_ohm_m2": 22.5}, "structure": {"cell": {"a": 7.205, "c": 3.897}, "sites": [["La", "1a", 0, 0, 0], ["Rh", "3j", 0.533, 0.467, 0], ["Rh", "3k", 0.2, 0.8, 0.5], ["As", "1c", "1/3", "2/3", 0], ["As", "3k", 0.8078, 0.1922, 0.5]], "relaxed_in": "r²SCAN", "starting_structure": "a calculated one from the Alexandria database"}, "ground_state": {"method": "r²SCAN", "program": "dft", "energy_above_hull_meV_per_atom": 17, "magnetic_order": "none"}, "notes_on_the_results": {"notes": ["The plasma frequency is 2.59 eV in the ab plane and 2.98 along c, with a root mean square of 2.73. On their own k-mesh, these sums have 0.54 states per eV and atom at the Fermi level.", "The resistivity times λ is 22.5 × 10⁻¹⁶ Ω m² in the ab plane and 18.4 along c, with a harmonic mean of 21.0."]}, "run_times": {"this_property": ["r²SCAN single point with band energies (11 atoms, 360 k-points, bands at 56 k-points): 19 s on 4 vCPUs (AMD EPYC).", "r²SCAN single point with band energies, 6 runs (11 atoms, 360 k-points): from 11 s (bands at 108 k-points) to 35 s (bands at 629 k-points) on 16 vCPUs (AMD EPYC), summing to 2.5 min.", "BoltzTraP2, band interpolation and Boltzmann transport, 4 runs (11 atoms): from 2 s (4 bands, 108 irreducible k-points) to 4 s (5 bands, 629 irreducible k-points) on 4 vCPUs (AMD EPYC), summing to 12 s.", "Together these used 41 vCPU-minutes."]}}